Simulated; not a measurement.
{"formula": "RaH2", "space_group": "P6_3/mmc", "property": "spin–orbit splittings at the band edges", "method": {"name": "r²SCAN with spin–orbit coupling", "program": "dft", "known_error": "In our tests on 11 semiconductors with no atom heavier than tellurium, r²SCAN's split-off energies were typically 5% under the measured ones (in Carrier and Wei, arXiv:cond-mat/0403409), while its gaps are usually too narrow, and its spin splittings have had only one test against measurement (Sakano et al., arXiv:1205.3005)."}, "notes": ["The bands, and so the gap, were made self-consistent with spin–orbit coupling, with no atom moved.", "The crystal has an inversion, which with time reversal keeps every level twofold, so no band's spins are split.", "The remaining notes are on the crystal's structure and ground state.", "Nearly all the compounds of Ra from which the hull is built are copies of like elements' compounds, so a missing competing phase is likelier than usual.", "The gap in r²SCAN is typically 20 to 30% too narrow, by our tests."], "caution": "The crystal's structure or ground state is in some doubt; see the notes after the results.", "structure": {"cell": {"a": 4.604, "c": 6.198}, "sites": [["Ra", "2c", "1/3", "2/3", 0.25], ["H", "2a", 0, 0, 0], ["H", "2d", "1/3", "2/3", 0.75]], "relaxed_in": "r²SCAN", "starting_structure": "a guess, made by putting other elements into another crystal's structure, with its cell estimated from like compounds, by learned potentials and a fit to DFT's volumes"}, "values": {"r²SCAN_gap_without_the_coupling_eV": 2.45, "r²SCAN_gap_with_the_coupling_eV": 2.45, "valence_top_at": "Γ", "conduction_bottom_at": "H", "valence_spin_splitting_meV": 0, "valence_spin_splitting_coefficient_α_eV_Å": 0, "conduction_spin_splitting_meV": 0, "conduction_spin_splitting_coefficient_α_eV_Å": 0}, "ground_state": {"method": "r²SCAN", "program": "dft", "energy_above_hull_meV_per_atom": 21, "magnetic_order": "none"}, "notes_on_the_results": {"notes": ["Without the coupling, neither edge is a threefold level that lies clear of the other bands, so no split-off energy is given.", "The remaining notes are on the crystal's structure and ground state.", "The crystal lies 21 meV per atom above another structure of this formula, one built by analogy with a form of BaH₂, in space group Pnma."]}, "run_times": {"this_property": ["r²SCAN+SOC single point with band energies (6 atoms, 100 k-points, with a search for the band edges over many further k-points): 14 s on 16 vCPUs (Intel Xeon)."]}}